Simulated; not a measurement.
{"material": "Fm-3m HfN(100) on Pm-3m SrMg(100)", "family": "joints between two conductors", "design": {"substrate": "SrMg", "film": "HfN", "fit": 1}, "method": "One abrupt interface between two stoichiometric slabs in vacuum, at 0 K, with the film strained to the substrate. Indices are on the axes of each space group's standard setting. Each crystal was relaxed beforehand in r²SCAN+rVV10 in VASP. The learned potential PET-MAD ranked its faces and endings, and with D3 chose the arrangement, and but for magnetic metals and some other magnets set the film's thinning and inner displacements and each slab's far face, which DFT holds as they are. r²SCAN+rVV10 in our DFT code (PAW, 480 eV, dipole correction) relaxed up to 6 Å on each side of the interface, and the same atoms of each slab alone, for up to three pairs of endings. The values are those of the pair with the highest work of separation less the cost of its two cuts, which is the potential's less what the bare slabs gain in DFT.", "check_against_measurements": {"summary": "The works were compared with published values for 30 pairs. The 6 pairs of solid elements, whose values rest on estimated surface energies, were 0.27 J/m² off (root mean square), but the 24 of a metal on a carbide, nitride or boride, mostly measured as liquid drops and then raised by 28% (the median by which the solid metals' calculated surface energies exceed their liquids' measured surface tensions), were 1.3 J/m² too high on average, and their differences hardly beat predicting none (1.15 against 1.26 J/m²). The work functions of 41 faces, nearly all of elements, were 0.31 eV off, and 0.11 eV too low on average. Works between other compounds, and the distance, are unchecked. About a fifth of the library was added after this comparison: most of its magnets, ordered alloys and semimetals, every crystal of over 24 atoms, and those with Pr, Nd or a noble gas.", "properties": {"work of separation": {"bar": "missed, with an error in a change of 1.18 J/m², against a bar of 0.45 and 1.44 for predicting no change", "least_change_taken_as_resolved": "1.45 J/m²"}, "contact potential": {"bar": "missed, with an error in a change of 0.41 eV, against a bar of 0.30 and 0.82 for predicting no change", "least_change_taken_as_resolved": "0.45 eV"}}}, "warnings": ["Nothing tests how far the two crystals would react in time, or whether this interface could be grown. Other faces, endings or oxygen contents can give very different values."], "caution": "Some of these results are doubtful; see the notes after them.", "substrate": {"formula": "SrMg", "space_group": "Pm-3m", "lattice_lengths_A": [4.179, 4.179, 4.179], "face": "(100)", "cells_in_the_ending": 1, "outer_planes_before_relaxing": "Mg, Sr at 2.1 Å", "on_the_relaxed_bare_face": "each element's outermost atom lies at a depth of 0.0 Å for Mg and 2.0 Å for Sr", "bare_work_function_eV": 3.42}, "film": {"formula": "HfN", "space_group": "Fm-3m", "lattice_lengths_A": [4.514, 4.514, 4.514], "face": "(100)", "cells_in_the_ending": 1, "outer_planes_before_relaxing": "HfN, HfN at 2.3 Å", "on_the_relaxed_bare_face": "each element's outermost atom lies at a depth of 0.0 Å for N and 0.2 Å for Hf", "note": "The lattice lengths are the unstrained crystal's, and the bare levels the strained film's.", "bare_work_function_eV": 2.15}, "fit": "9 cells of HfN(100) on 5 of SrMg(100), with [01-1] along [012], in 87.3 Å² and 138 atoms; the film is strained by −2.4% and −2.4% in the plane and +0.9% along its normal", "values": {"work_of_separation_J_per_m2": 1.53, "shortest_distance_across_A": 2.24, "contact_potential_eV": -1.26}, "standard_errors": {}, "definitions": {"work_of_separation_J_per_m2": "The energy to part the interface into two relaxed slabs, with the film still strained.", "shortest_distance_across_A": "The shortest distance between an atom of the substrate and one of the film.", "contact_potential_eV": "The film's work function less the substrate's, on the bare faces that join."}, "search": ["the learned potential PET-MAD, with D3's dispersion, relaxed 32 placings of 2 pairs of endings, and has a work of separation of 1.32 J/m² for this one", "SrMg ends, before relaxing and in one cell of its face, in Mg, Sr at 2.1 Å", "HfN ends, before relaxing and in one cell of its face, in HfN, HfN at 2.3 Å"], "other_endings": ["in the same DFT with SrMg ending in Sr, Mg at 2.1 Å, which ranks 0.70 J/m² behind: contact potential −0.63 eV and work of separation 0.84 J/m², with a bare work function of 2.79 eV for SrMg and N–Sr nearest across (its joined cell's furthest atom, of Sr, moved 0.32 Å)"], "bonding": "shortest distance across 2.24 Å (N–Mg, the film's atom first); contacts within 1.17 times their covalent radii and 0.7 Å of both atoms' shortest: N–Mg 5.7 per nm² at 2.24–2.28 Å", "structure": {"cell_A": [[4.179, 8.358, 0.0], [-8.358, 4.179, 0.0], [0.0, 0.0, 38.4]], "symbols": "Sr Mg Sr Mg Sr Mg Sr Mg Sr Mg Sr Mg Sr Mg Sr Mg Sr Mg Sr Mg Sr Mg Sr Mg Sr Mg Sr Mg Sr Mg Hf N Hf N Hf N Hf N Hf N Hf N Hf N Hf N Hf N Hf N Hf N Hf N Hf N Hf N Hf N Hf N Hf N Hf N Hf N Hf N Hf N Hf N Hf N Hf N Hf N Hf N Hf N Hf N Hf N Hf N Hf N Hf N Hf N Hf N Hf N Hf N Hf N Hf N Hf N Hf N Hf N Hf N Hf N Hf N Hf N Hf N Hf N Hf N Hf N Hf N Hf N Hf N Hf N Hf N", "substrate_atoms": 30, "positions_from_the_learned_potential_A": [[-4.18, 4.18, 7.33], [-2.09, 6.27, 9.4], [-4.18, 4.18, 11.46], [-2.16, 6.24, 13.52], [-3.78, 4.64, 16.08], [-1.99, 7.47, 17.33], [-4.18, 8.36, 7.33], [-2.09, 10.45, 9.4], [-4.18, 8.36, 11.46], [-2.13, 10.51, 13.52], [-4.65, 8.77, 16.08], [-0.9, 10.35, 17.33], [-0.0, 0.01, 7.33], [-6.27, 6.27, 9.4], [4.18, 8.36, 11.46], [-6.27, 6.27, 13.82], [-3.72, 12.14, 16.08], [-6.27, 6.28, 17.35], [-0.0, 4.18, 7.33], [2.09, 6.27, 9.4], [-0.0, 4.18, 11.46], [2.12, 6.21, 13.52], [-0.41, 3.72, 16.08], [0.88, 6.38, 17.33], [-0.0, 8.36, 7.33], [-2.09, 2.09, 9.4], [-0.0, 8.36, 11.46], [-2.03, 2.12, 13.52], [-0.0, 8.36, 14.95], [1.98, 9.26, 17.33], [-6.27, 6.28, 30.84], [-0.0, 1.4, 31.07], [-0.01, 1.4, 28.67], [-6.27, 6.28, 28.68], [-6.27, 6.28, 26.4], [-0.0, 1.4, 26.4], [-0.0, 1.4, 24.1], [-6.27, 6.28, 24.15], [-6.28, 6.27, 21.86], [-0.0, 1.4, 21.77], [-0.02, 1.42, 19.5], [-6.27, 6.27, 19.6], [-4.88, 9.06, 30.84], [1.39, 4.19, 31.07], [1.39, 4.19, 28.67], [-4.88, 9.06, 28.68], [-4.88, 9.06, 26.4], [1.39, 4.19, 26.4], [1.39, 4.19, 24.1], [-4.88, 9.06, 24.16], [-4.88, 9.06, 21.88], [1.39, 4.18, 21.77], [1.41, 4.2, 19.5], [-4.87, 9.06, 19.61], [-3.49, 11.85, 30.84], [2.78, 6.97, 31.07], [2.78, 6.97, 28.67], [-3.49, 11.85, 28.68], [-3.49, 11.85, 26.4], [2.78, 6.97, 26.4], [2.78, 6.97, 24.1], [-3.49, 11.85, 24.16], [-3.49, 11.85, 21.88], [2.78, 6.97, 21.77], [2.82, 6.98, 19.53], [-3.49, 11.84, 19.6], [-3.49, 4.88, 30.84], [-5.57, 4.19, 31.07], [-5.58, 4.19, 28.67], [-3.49, 4.88, 28.68], [-3.49, 4.88, 26.4], [-5.58, 4.19, 26.4], [-5.58, 4.19, 24.1], [-3.49, 4.88, 24.16], [-3.49, 4.88, 21.88], [-5.58, 4.18, 21.77], [-5.6, 4.17, 19.5], [-3.48, 4.87, 19.6], [-2.09, 7.67, 30.84], [-4.18, 6.97, 31.07], [-4.18, 6.97, 28.67], [-2.09, 7.67, 28.68], [-2.09, 7.67, 26.4], [-4.18, 6.97, 26.4], [-4.18, 6.97, 24.1], [-2.09, 7.67, 24.16], [-2.1, 7.66, 21.88], [-4.19, 6.97, 21.77], [-4.17, 6.95, 19.51], [-2.09, 7.64, 19.62], [-0.7, 10.46, 30.84], [-2.79, 9.76, 31.07], [-2.79, 9.76, 28.67], [-0.7, 10.46, 28.68], [-0.7, 10.46, 26.4], [-2.79, 9.76, 26.4], [-2.79, 9.76, 24.11], [-0.7, 10.45, 24.16], [-0.71, 10.45, 21.87], [-2.79, 9.75, 21.78], [-2.83, 9.74, 19.53], [-0.72, 10.45, 19.62], [-0.7, 3.49, 30.84], [-2.79, 2.79, 31.07], [-2.79, 2.79, 28.67], [-0.7, 3.49, 28.68], [-0.7, 3.49, 26.4], [-2.79, 2.8, 26.4], [-2.79, 2.8, 24.1], [-0.7, 3.49, 24.16], [-0.7, 3.49, 21.88], [-2.8, 2.79, 21.77], [-2.81, 2.83, 19.53], [-0.7, 3.49, 19.61], [0.69, 6.28, 30.84], [-1.4, 5.58, 31.07], [-1.4, 5.58, 28.67], [0.69, 6.28, 28.68], [0.69, 6.28, 26.4], [-1.4, 5.58, 26.4], [-1.4, 5.58, 24.1], [0.69, 6.28, 24.16], [0.7, 6.27, 21.88], [-1.4, 5.58, 21.77], [-1.38, 5.54, 19.53], [0.72, 6.27, 19.62], [2.09, 9.06, 30.84], [-0.0, 8.37, 31.07], [-0.01, 8.37, 28.67], [2.09, 9.06, 28.68], [2.08, 9.06, 26.4], [-0.0, 8.37, 26.4], [-0.01, 8.37, 24.11], [2.09, 9.06, 24.16], [2.08, 9.07, 21.87], [-0.01, 8.36, 21.81], [-0.0, 8.36, 19.57], [2.09, 9.08, 19.62]], "relaxed_positions_A": [[-4.18, 4.18, 7.33], [-2.09, 6.27, 9.4], [-4.18, 4.18, 11.46], [-2.17, 6.27, 13.47], [-3.86, 4.67, 15.97], [-2.03, 7.46, 17.4], [-4.18, 8.36, 7.33], [-2.09, 10.45, 9.4], [-4.18, 8.36, 11.46], [-2.09, 10.52, 13.48], [-4.68, 8.69, 15.97], [-0.91, 10.39, 17.4], [-0.0, 0.01, 7.33], [-6.27, 6.27, 9.4], [4.18, 8.36, 11.46], [-6.27, 6.27, 13.72], [-3.69, 12.21, 15.96], [-6.28, 6.27, 17.43], [-0.0, 4.18, 7.33], [2.09, 6.27, 9.4], [-0.0, 4.18, 11.46], [2.08, 6.2, 13.47], [-0.33, 3.69, 15.96], [0.89, 6.33, 17.4], [-0.0, 8.36, 7.33], [-2.09, 2.09, 9.4], [-0.0, 8.36, 11.46], [-2.02, 2.08, 13.47], [-0.01, 8.36, 15.04], [2.02, 9.26, 17.4], [-6.27, 6.27, 30.9], [-0.0, 1.4, 31.13], [-0.01, 1.4, 28.73], [-6.27, 6.27, 28.73], [-6.28, 6.27, 26.46], [-0.01, 1.4, 26.46], [-0.01, 1.39, 24.17], [-6.28, 6.27, 24.22], [-6.28, 6.27, 21.91], [-0.01, 1.4, 21.83], [-0.01, 1.41, 19.55], [-6.28, 6.27, 19.67], [-4.88, 9.06, 30.9], [1.39, 4.18, 31.13], [1.39, 4.18, 28.73], [-4.88, 9.06, 28.73], [-4.88, 9.06, 26.46], [1.39, 4.18, 26.46], [1.38, 4.18, 24.17], [-4.89, 9.05, 24.23], [-4.88, 9.05, 21.94], [1.39, 4.18, 21.83], [1.4, 4.18, 19.55], [-4.88, 9.06, 19.67], [-3.49, 11.84, 30.9], [2.78, 6.97, 31.13], [2.78, 6.97, 28.73], [-3.49, 11.84, 28.73], [-3.49, 11.84, 26.46], [2.78, 6.97, 26.46], [2.78, 6.97, 24.16], [-3.49, 11.85, 24.23], [-3.49, 11.85, 21.94], [2.78, 6.97, 21.83], [2.81, 6.98, 19.6], [-3.5, 11.84, 19.67], [-3.49, 4.88, 30.9], [-5.58, 4.18, 31.13], [-5.58, 4.18, 28.73], [-3.49, 4.88, 28.73], [-3.49, 4.88, 26.46], [-5.58, 4.18, 26.46], [-5.58, 4.18, 24.17], [-3.49, 4.88, 24.23], [-3.49, 4.88, 21.94], [-5.58, 4.18, 21.83], [-5.6, 4.18, 19.54], [-3.49, 4.87, 19.67], [-2.09, 7.66, 30.9], [-4.18, 6.97, 31.13], [-4.19, 6.97, 28.73], [-2.1, 7.66, 28.73], [-2.1, 7.66, 26.46], [-4.19, 6.97, 26.46], [-4.18, 6.97, 24.17], [-2.09, 7.66, 24.22], [-2.1, 7.66, 21.93], [-4.19, 6.97, 21.83], [-4.18, 6.95, 19.55], [-2.09, 7.64, 19.68], [-0.7, 10.45, 30.9], [-2.79, 9.75, 31.13], [-2.79, 9.75, 28.73], [-0.7, 10.45, 28.73], [-0.7, 10.45, 26.46], [-2.79, 9.75, 26.46], [-2.79, 9.75, 24.16], [-0.7, 10.45, 24.22], [-0.71, 10.46, 21.93], [-2.8, 9.75, 21.83], [-2.82, 9.74, 19.6], [-0.73, 10.44, 19.67], [-0.7, 3.49, 30.9], [-2.79, 2.79, 31.13], [-2.79, 2.79, 28.73], [-0.7, 3.48, 28.73], [-0.7, 3.49, 26.46], [-2.79, 2.79, 26.46], [-2.79, 2.79, 24.16], [-0.7, 3.48, 24.23], [-0.7, 3.49, 21.94], [-2.8, 2.79, 21.83], [-2.81, 2.82, 19.6], [-0.71, 3.49, 19.67], [0.69, 6.27, 30.9], [-1.4, 5.57, 31.13], [-1.4, 5.57, 28.73], [0.69, 6.27, 28.73], [0.69, 6.27, 26.46], [-1.4, 5.58, 26.46], [-1.4, 5.57, 24.16], [0.69, 6.27, 24.22], [0.7, 6.26, 21.93], [-1.4, 5.57, 21.83], [-1.39, 5.55, 19.6], [0.71, 6.28, 19.68], [2.08, 9.06, 30.9], [-0.0, 8.36, 31.13], [-0.01, 8.36, 28.73], [2.08, 9.06, 28.73], [2.08, 9.06, 26.46], [-0.01, 8.36, 26.46], [-0.01, 8.36, 24.18], [2.08, 9.06, 24.22], [2.09, 9.07, 21.93], [-0.01, 8.36, 21.86], [-0.01, 8.36, 19.6], [2.08, 9.08, 19.68]], "largest_force_eV_per_A": 0.027}, "notes_on_the_results": {"warnings": ["The joined cell has rearranged, moving an atom of Mg in SrMg by 1.2 Å, and another search could end elsewhere."]}, "run_times": ["structure search with the learned potential PET-MAD and D3 (138 atoms): 136 s on 16 vCPUs (AMD EPYC).", "r²SCAN+rVV10 relaxation of a slab in our DFT code, 3 runs (108 to 138 atoms): 222 to 393 s each on 16 vCPUs (AMD EPYC, Intel Xeon).", "r²SCAN+rVV10 single point of a slab in our DFT code, 3 runs (108 to 138 atoms): 332 to 1,063 s each on 16 vCPUs (Intel Xeon).", "r²SCAN+rVV10 relaxation of a slab in our DFT code, 2 runs (30 atoms): 73 to 172 s each on 16 vCPUs (AMD EPYC, Intel Xeon).", "r²SCAN+rVV10 single point of a slab in our DFT code, 2 runs (30 atoms): 68 to 115 s each on 16 vCPUs (AMD EPYC, Intel Xeon)."]}